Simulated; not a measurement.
{"formula": "CoTe", "space_group": "P6_3/mmc", "property": "phonon-limited electrical resistivity", "method": {"name": "An attempt at harmonic phonons and their coupling to the electrons by linear response in r²SCAN, without spin–orbit coupling, and then at the Boltzmann equation, whose result our own script scales to the converged plasma energy", "program": "dft", "known_error": "In our tests it gave 0.35 to 1.6 times the measured resistivities of 37 compounds, and typically 0.85 times."}, "notes": ["Spin fluctuations are left out, and if they are strong here they would add to the resistivity.", "The remaining notes are on the crystal's structure and ground state.", "A non-collinear magnetic order, of which none was calculated, may be lower.", "r²SCAN can give a metal moments that are too large, or that the real one lacks, and can choose the wrong order.", "r²SCAN puts the magnetic metals Cr, Fe and Co too low in energy beside many of their compounds, so this crystal's energy above the hull may be too high."], "caution": "Some of these results are doubtful; see the notes after them.", "structure": {"cell": {"a": 4.019, "c": 5.336}, "sites": [["Co", "2a", 0, 0, 0], ["Te", "2c", "1/3", "2/3", 0.25]], "relaxed_in": "r²SCAN", "starting_structure": "a calculated one from the Materials Project"}, "values": {"resistivity_300K_microohm_cm": null}, "ground_state": {"method": "r²SCAN", "program": "dft", "energy_above_hull_meV_per_atom": 86, "magnetic_order": "antiferromagnetic"}, "notes_on_the_results": {"notes": ["No value is given. The ground state has moments, which a run in PBEsol didn't keep, and this calculation is of the crystal without them.", "The run's numbers follow all the same. They may be far off.", "The DFT code relaxed the crystal again in r²SCAN, where its volume is 7.7% smaller and its cell's proportions change by 4%. Linear response gave its harmonic phonons and their coupling to the electrons, on a mesh that stands for a supercell 12 Å wide. The electrons' smearing of 0.4 eV, with which the phonons were calculated, can hide a weak charge-density wave. For the sums over the Fermi surface, the phonons and their coupling were interpolated onto a much denser mesh.", "By the Boltzmann equation, phonons give a perfect crystal 21.0 μΩ cm at 300 K, as the inverse of its mean conductivity. It is 21.5 in the plane of a and b, and 20.0 along c.", "Carriers, in r²SCAN: a plasma energy of 4.59 eV, 0.72 states per eV per atom at the Fermi level, and a root mean square speed of 0.44 × 10⁶ m/s. The plasma energy is a root mean square over directions. It is 4.29 in the plane of a and b, and 5.13 along c.", "Scattering: λ = 0.37, and λ_tr = 0.42 with each collision counted by how much it turns the current. Half of λ_tr comes from phonons under 18.1 meV. The lifetime, by Drude's formula, is 11.1 fs.", "In μΩ cm, the resistivity is 1207 λ_tr over the square of the plasma energy in eV, times 0.96 for how fully 300 K excites the phonons, and times 0.92 for the rest: the current favours the states that scatter least, and the bands change within kT of the Fermi level. With only the temperature and the phonons' excitation changed, as in Ziman's formula, it rises by 0.359% per K at 300 K, and falls to 3.33 μΩ cm at 77 K, where that formula errs high. Half of the resistivity at 77 K comes from phonons under 14.6 meV.", "The mean free path, weighted by the current, is 6.06 nm. A square wire 8 nm wide along c, the best of three directions at right angles, would have 33.6 μΩ cm, if its walls scatter every electron diffusely. Wires in other directions may differ: in our two tests on cubic metals, they gave up to 7% more in NiAl, and about twice as much in ReO₃.", "By Drude's formula, the resistivity is scaled from the plasma energy on the Fermi surface's mesh to the converged one. The mean free path isn't scaled, and its change with the mesh isn't given. With an eighth of the points on the mesh for the Fermi surface, the resistivity comes out 3% lower, and changes by up to 3% along single directions, and the wire's differs by 2%. The full mesh's density of states is within 3% of the converged one. The phonons' own mesh wasn't refined. The phonons were calculated directly at none of the wavevectors that would double the primitive cell, so an instability there could be missed.", "The remaining notes are on the crystal's structure and ground state.", "In its magnetic order, a distortion strains the crystal by up to 1.2% and shifts atoms by up to 0.04 Å, which is averaged out in the structure that is given."]}, "run_times": {"this_property": ["r²SCAN single point (4 atoms, 180 k-points): 8 s on 4 vCPUs (Intel Xeon).", "r²SCAN relaxation (4 atoms, 567 k-points, 6 steps): 11 s on 4 vCPUs (Intel Xeon).", "r²SCAN relaxation (4 atoms, 3,757 k-points, 4 steps): 7 s on 16 vCPUs (AMD EPYC).", "r²SCAN DFPT electron–phonon coupling with its ground state, Boltzmann resistivity and Eliashberg equations (4 atoms, 9×9×9 k-mesh, 3×3×3 q-mesh, 22×22×22 fine k- and q-mesh): 6.3 min on 16 vCPUs (AMD EPYC).", "Together these used 1.7 vCPU-hours."]}}